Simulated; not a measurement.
{"formula": "YIr4B4", "space_group": "P4_2/n", "property": "Seebeck coefficient against doping and temperature", "of": {"carriers": "electrons"}, "method": {"name": "Boltzmann equation at a constant relaxation time, on HSE06's bands with spin–orbit coupling, as our own script fitted them to its levels and r²SCAN's", "program": "The DFT code and BoltzTraP2 26.3.1", "known_error": "In our tests on five undoped semimetals at 300 K, it had the wrong sign in two, and missed the measured coefficients by 8 to 79 μV/K, while it gave another, Fe₂VAl, a false gap of about 1 eV. In later tests with the DFT code on ScAs and WSi₂, whose bands overlap by over 1 eV, it had the right signs, and missed their small coefficients by up to 7 μV/K. Our only test on a doped crystal whose bands overlap by over 0.1 eV in r²SCAN was Cu₃SbSe₄, which is really a semiconductor, and there it missed measured coefficients by up to 370 μV/K."}, "notes": ["Each mass is that of one parabolic band with as many electrons and the same conductivity or Seebeck coefficient. Those are of the electrons alone, and count the undoped crystal's own among them. The Seebeck mass is null where no such band was found.", "The values without an axis are for grains of all orientations side by side.", "While one sign of carrier conducts, the coefficient depends on how the relaxation time changes with energy, and not on its length. The second set of values has scattering in proportion to the density of states, which in doped crystals missed measurements by more, nearly always falling short, and sometimes had the wrong sign. Among undoped semimetals it had the measured sign in CoSi, NbP, NbAs, TaAs and ScAs, but on r²SCAN's bands not in Fe₂VAl.", "Doping only moves the Fermi level in the static crystal's bands, which is crude at 10²¹ per cm³. Phonon drag and polarons are left out, and whether the crystal can be so doped or so heated isn't calculated."], "caution": "Some of these results are doubtful; see the notes after them.", "values": {"net_doping_per_cm3": [1e+18, 1e+19, 1e+20, 1e+21], "seebeck_coefficient_microvolt_per_K": {"300 K": [10, 10, 11, 9], "600 K": [12, 12, 12, 12], "900 K": [14, 14, 14, 13]}, "seebeck_coefficient_with_scattering_by_density_of_states_microvolt_per_K": {"300 K": [-6, -6, -6, -5], "600 K": [-3, -3, -3, 0], "900 K": [0, 0, 0, 5]}, "seebeck_coefficient_by_axis_microvolt_per_K": {"a": {"300 K": [5, 5, 5, -5], "600 K": [-4, -4, -5, -12], "900 K": [-14, -14, -15, -22]}, "c": {"300 K": [12, 12, 13, 14], "600 K": [17, 17, 18, 22], "900 K": [25, 25, 25, 28]}}, "conductivity_over_relaxation_time_1e18_per_ohm_m_s": {"300 K": [110, 110, 110, 100], "600 K": [110, 110, 110, 100], "900 K": [110, 110, 110, 110]}, "conductivity_over_relaxation_time_by_axis_1e18_per_ohm_m_s": {"a": {"300 K": [45, 45, 44, 44], "600 K": [45, 45, 45, 46], "900 K": [46, 46, 46, 48]}, "c": {"300 K": [250, 250, 250, 220], "600 K": [250, 250, 240, 220], "900 K": [240, 240, 240, 220]}}, "undoped_seebeck_coefficient_microvolt_per_K": {"300 K": 10, "600 K": 12, "900 K": 14}, "undoped_seebeck_coefficient_with_scattering_by_density_of_states_microvolt_per_K": {"300 K": -6, "600 K": -3, "900 K": 0}, "undoped_seebeck_coefficient_by_axis_microvolt_per_K": {"a": {"300 K": 5, "600 K": -4, "900 K": -14}, "c": {"300 K": 12, "600 K": 17, "900 K": 25}}, "undoped_conductivity_over_relaxation_time_1e18_per_ohm_m_s": {"300 K": 110, "600 K": 110, "900 K": 110}, "undoped_conductivity_over_relaxation_time_by_axis_1e18_per_ohm_m_s": {"a": {"300 K": 45, "600 K": 45, "900 K": 46}, "c": {"300 K": 250, "600 K": 250, "900 K": 240}}, "undoped_carriers_of_each_sign_per_cm3": {"300 K": 3.4e+21, "600 K": 3.4e+21, "900 K": 3.4e+21}, "fermi_level_above_the_conduction_band_bottom_eV": {"300 K": [0.82, 0.82, 0.83, 0.9], "600 K": [0.83, 0.83, 0.84, 0.9], "900 K": [0.83, 0.83, 0.84, 0.9]}, "conductivity_mass_in_electron_masses": {"300 K": [1.8, 1.8, 1.8, 2.0], "600 K": [1.8, 1.8, 1.9, 2.0], "900 K": [1.9, 1.9, 1.9, 2.0]}, "seebeck_mass_in_electron_masses": {"300 K": [null, null, null, null], "600 K": [null, null, null, 0.21], "900 K": [0.31, 0.31, 0.31, 0.39]}, "overlap_of_these_bands_eV": 1.56}, "structure": {"origin_choice": 2, "cell": {"a": 7.604, "c": 3.961}, "sites": [["Y", "2a", 0.25, 0.25, 0.25], ["Ir", "8g", 0.0894, 0.6408, 0.1378], ["B", "8g", 0.0274, 0.9072, 0.1396]], "relaxed_in": "r²SCAN", "starting_structure": "a calculated one from the Materials Project"}, "ground_state": {"method": "r²SCAN", "program": "dft", "energy_above_hull_meV_per_atom": 0, "magnetic_order": "none"}, "notes_on_the_results": {"notes": ["The bands are r²SCAN's, corrected by a fit to HSE06's own levels at 51 k-points. Near the edges the fit misses a point that is left out of it by about 6 meV, on average.", "The bands have an overlap of 1.56 eV, against an overlap of 1.24 eV in r²SCAN with spin–orbit coupling. A narrow gap or an overlap can change much with the method, and these results with it.", "Within 0.3 eV of their bottom, the conduction bands have minima at Z (one valley) and at R (2 valleys, 0.17 eV higher). Valleys with a barrier of under 15 meV between them count as one.", "BoltzTraP2 interpolated the bands from 703 k-points that symmetry leaves distinct, and misses further points in and around the overlap by about 2 meV.", "If the real crystal has a gap, even HSE06 may leave it too narrow or closed, since the structure was relaxed without one, which can move the bonds that set it.", "The undoped crystal's own electrons and holes change the coefficient by 10 μV/K or more up to 10²¹ per cm³ at 300 K, up to 10²¹ at 600 K and up to 10²¹ at 900 K, and the second set's often at heavier doping and lower temperature too. Those values, of which some even have their sign reversed, hang on the overlap, and on giving electrons and holes the same relaxation time.", "The undoped values hang on the overlap, and the coefficient above all on the assumption that electrons and holes have the same relaxation time. At 300 and 600 K the two sets disagree even in its sign, so the bands alone don't settle it.", "No doping that was calculated gives the coefficient the carriers' own sign, so they have no power factor."]}, "run_times": {"this_property": ["r²SCAN+SOC single point with band energies, 16 runs (18 atoms, 216 k-points): from 25 s (bands at 9 k-points) to 53 s (bands at 67 k-points) on 16 vCPUs (AMD EPYC), summing to 11 min.", "Gaussian-process model of a hybrid's correction to the bands, 4 runs: 1 to 2 s each on 4 vCPUs (AMD EPYC), summing to 5 s.", "HSE06+SOC single point with band energies, 7 runs (18 atoms, 45 k-points, bands at 6 k-points, light settings): 5.1 to 6.5 min each on 32 vCPUs (AMD EPYC), summing to 41 min.", "BoltzTraP2, band interpolation and Boltzmann transport (18 atoms, 17 bands, 703 irreducible k-points): 19 s on 4 vCPUs (AMD EPYC).", "BoltzTraP2, band interpolation and search for valleys (18 atoms, 17 bands, 703 irreducible k-points): 13 s on 4 vCPUs (AMD EPYC).", "Together these used 25 vCPU-hours."]}}